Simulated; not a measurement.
{"formula": "Y3AgAl2", "space_group": "P4/mmm", "property": "Bader charges", "method": {"name": "r²SCAN, with Bader's analysis of the density", "program": "our DFT code", "known_error": "In our tests on over 100 crystals, our DFT code's and VASP's mean charges of an element differed by 0.01 e in the median, and by about 0.3 e at most, in perchlorates, where our DFT code's match a calculation with all the electrons."}, "notes": ["Sites are numbered by element in the order of the structure's list, and are given only where an element's atoms differ by 0.05 e or more.", "A Bader charge is not an oxidation state: in a salt it's usually smaller, and in an alloy it also counts how the atoms share the space.", "Our own script averages the atoms' charges, and gives any maximum of the density on a bond between two like atoms of a non-metal or metalloid to those atoms.", "Electrons between the atoms, as in an electride, count as an atom's unless the density has a maximum there."], "structure": {"cell": {"a": 3.527, "c": 11.401}, "sites": [["Y", "1a", 0, 0, 0], ["Y", "2g", 0, 0, 0.3337], ["Ag", "1d", 0.5, 0.5, 0.5], ["Al", "2h", 0.5, 0.5, 0.1694]], "relaxed_in": "r²SCAN", "starting_structure": "a calculated one from the Alexandria database"}, "values": {"mean_charges_e": {"Y": 1.43, "Ag": -1.41, "Al": -1.44}, "charges_of_unlike_sites_e": {"Y1": 1.36, "Y2": 1.47}, "mean_basin_volumes_Å3": {"Y": 17.6, "Ag": 28.9, "Al": 30.1}}, "ground_state": {"method": "r²SCAN", "program": "our DFT code", "energy_above_hull_meV_per_atom": 27, "magnetic_order": "none"}, "run_times": {"this_property": ["Our DFT code, r²SCAN single point with Bader charges (6 atoms, 588 k-points): 13 s on 4 vCPUs (AMD EPYC)."]}}